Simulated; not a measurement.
{"formula": "ScSnF7", "space_group": "P2_1/c", "property": "spin–orbit splittings at the band edges", "method": {"name": "r²SCAN with spin–orbit coupling", "program": "dft", "known_error": "In our tests on 11 semiconductors with no atom heavier than tellurium, r²SCAN's split-off energies were typically 5% under the measured ones (in Carrier and Wei, arXiv:cond-mat/0403409), while its gaps are usually too narrow, and its spin splittings have had only one test against measurement (Sakano et al., arXiv:1205.3005)."}, "notes": ["The bands, and so the gap, were made self-consistent with spin–orbit coupling, with no atom moved.", "The crystal has an inversion, which with time reversal keeps every level twofold, so no band's spins are split.", "Coordinates of k are in the reciprocal axes of the conventional cell.", "The remaining notes are on the crystal's structure and ground state.", "The gap of a halide in r²SCAN is typically 25 to 35% too narrow, by our tests."], "values": {"r²SCAN_gap_without_the_coupling_eV": 6.22, "r²SCAN_gap_with_the_coupling_eV": 6.22, "valence_top_at": "near k = (0.33, 0, −0.17)", "conduction_bottom_at": "Γ", "valence_spin_splitting_meV": 0, "valence_spin_splitting_coefficient_α_eV_Å": 0, "conduction_spin_splitting_meV": 0, "conduction_spin_splitting_coefficient_α_eV_Å": 0}, "structure": {"cell": {"a": 8.481, "b": 5.375, "c": 11.512, "beta": 116.64}, "sites": [["Sc", "4e", 0.1828, 0.2412, 0.266], ["Sn", "4e", 0.2701, 0.7391, 0.0436], ["F", "4e", 0.0129, 0.7471, 0.9451], ["F", "4e", 0.0255, 0.5753, 0.7352], ["F", "4e", 0.254, 0.5302, 0.1801], ["F", "4e", 0.2731, 0.0211, 0.1539], ["F", "4e", 0.2647, 0.0735, 0.4502], ["F", "4e", 0.2942, 0.546, 0.4152], ["F", "4e", 0.4732, 0.2148, 0.3615]], "relaxed_in": "r²SCAN", "starting_structure": "a guess, made by putting other elements into another crystal's structure, and relaxing or resizing it with learned potentials"}, "ground_state": {"method": "r²SCAN", "program": "dft", "energy_above_hull_meV_per_atom": 0, "magnetic_order": "none"}, "notes_on_the_results": {"notes": ["Without the coupling, neither edge is a threefold level that lies clear of the other bands, so no split-off energy is given."]}, "run_times": {"this_property": ["r²SCAN+SOC single point with band energies (36 atoms, 24 k-points, with a search for the band edges over many further k-points): 29 s on 16 vCPUs (AMD EPYC)."]}}